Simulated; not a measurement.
{"formula": "In2TiO5", "space_group": "Pnma", "property": "point defect", "of": {"defect": "interstitial H"}, "method": {"name": "r²SCAN supercell at one k-point, searched from several starting structures in PBEsol, corrected for its size, and set against HSE06's band edges", "program": "VASP 6.6.1, with our DFT code for the band edges and the permittivity, and pydefect 0.10.1 for the correction", "known_error": "Hydrogen's levels were 0.07 eV from measured ones on average in eight semiconductors, though in wide gaps it came out deep where a shallow state is also seen; formation energies were 0.5 eV off for Schottky and Frenkel pairs, nearly all in halides, and a like calculation of neutral oxygen vacancies was 0.8 eV off."}, "notes": ["Charges from +1 to −1 were calculated, in a supercell of 128 atoms whose images lie 10.1 Å apart. There, at one mean-value k-point, away from Γ, VASP relaxed eleven defect structures with PBEsol, and then, with r²SCAN, the best at each charge that the defect held. A relaxation stops, often at its first step in the second functional, once it is predicted to gain under 4 meV more in the first or 8 meV in the second, and that gain is counted. One that runs out of steps may have up to 50 meV left. The size correction (after Kumagai and Oba) uses a static permittivity of 18 to 28 by axis.", "Only its likeliest places were calculated, so a lower one may have been missed. Only the nearest neighbours are listed, so longer bonds may be left out. In such a compound of Ti, HSE06's gap may be too wide as well as too narrow, and the levels' depths err with it. The edges' error also passes into the formation energies of charged states, and of those with a shallow or localised carrier.", "The remaining notes are on the crystal's structure and ground state.", "The gap in r²SCAN is typically 20 to 30% too narrow, by our tests."], "values": {"host_band_gap_eV": 3.69, "stable_charges": [1, 0], "transition_levels": [{"charges": "+1/0", "above_valence_band_eV": 3.68, "below_conduction_band_eV": 0.01, "kind": "shallow donor"}], "formation_energy_with_fermi_level_at_valence_band_top_eV": {"+1": -1.85, "0": 1.84, "-1": 5.83}, "formation_energy_with_fermi_level_in_mid_gap_eV": 0.0, "growth_for_these_energies": {"favours_the_defect": "most", "chemical_potentials_from_elements_at_0_K_eV": {"H": -0.71}, "in_equilibrium_with": ["H₂ gas at 1000 K and 1 bar"]}}, "structure": {"cell": {"a": 7.277, "b": 3.5, "c": 14.955}, "sites": [["In", "4c", 0.0999, 0.25, 0.0835], ["In", "4c", 0.1725, 0.25, 0.7395], ["Ti", "4c", 0.1088, 0.25, 0.4222], ["O", "4c", 0.2411, 0.25, 0.3195], ["O", "4c", 0.3464, 0.25, 0.4957], ["O", "4c", 0.3714, 0.25, 0.1487], ["O", "4c", 0.4264, 0.25, 0.9545], ["O", "4c", 0.4391, 0.25, 0.6756]], "relaxed_in": "r²SCAN", "starting_structure": "a calculated one from the Materials Project"}, "ground_state": {"method": "r²SCAN", "program": "our DFT code", "energy_above_hull_meV_per_atom": 0, "magnetic_order": "none"}, "notes_on_the_results": {"notes": ["Aligned by the mean electrostatic potential, HSE06's valence-band top lies 0.70 eV below r²SCAN's, and its conduction-band bottom 0.25 eV above r²SCAN's, whose gap is 2.74 eV with the supercell's settings. Unless it is said below, a deep level stays put while those edges move, so its depth changes by that edge's shift.", "The level (+1/0) is shallow: no deeper state of its electron was found by a search that began in PBEsol, and a hydrogen-like model with a calculated band mass of 0.32 free-electron masses binds it by under 0.01 eV. No negative state was found to be stable in the gap (though the crossing (+1/−1) lies only 0.15 eV inside the conduction band).", "At a charge of +1, it has 1 O at 0.99 Å.", "At a charge of −1 it or the atoms near it can rearrange, but the best such structure that was found misses being stable by 0.30 eV where it comes nearest: it has 2 Ti at 2.00 Å, 2 In at 2.04 to 2.37 Å and 5 O at 2.13 to 2.34 Å.", "H₂ is taken as no richer than at 1000 K and 1 bar, and all else is at 0 K. Steam and hydrogen's other gaseous compounds are counted only as solids at 0 K, so in a crystal that hydrogen reduces easily the true formation energy is higher. With the Fermi level less than 1.85 eV above the valence-band top its energy is below zero, so it would form until it had pushed the Fermi level back."]}, "run_times": {"this_property": ["Our DFT code, r²SCAN single point (32 atoms, 30 k-points): 18 s on 4 vCPUs (AMD EPYC).", "Our DFT code, HSE06 single point with band energies (32 atoms, 30 k-points, bands at 3 k-points): 3.9 min on 16 vCPUs (AMD EPYC).", "Our DFT code, r²SCAN single point with band energies (32 atoms, 64 k-points, bands at 4 k-points): 13 s on 16 vCPUs (AMD EPYC).", "Our DFT code, r²SCAN DFPT Γ-point phonons, permittivity and Born charges with their ground state (32 atoms, 42 k-points, further k-points of its own for the field's response): 1.8 min on 16 vCPUs (AMD EPYC).", "pydefect, finite-size charge corrections, 13 runs: 2 to 3 s each on 4 vCPUs (Intel Xeon), summing to 27 s.", "Its runs, timed or not, include those on the perfect crystal, and any on an element, but not those behind its hull of competing phases."]}}